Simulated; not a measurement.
{"formula": "Cs2PbV3F12", "space_group": "C2/m", "property": "relaxed structure and formation energy", "method": {"name": "r²SCAN+U (U = 1 eV on V)", "program": "dft", "known_error": "On oxides and halides with a U in our tests, it missed measured formation enthalpies by 0.03 eV per atom and volumes by 1% on average. Its competing phases and elements may have used any of our builds. Put on one zero, their energies agreed within 0.13 meV per atom in nine of ten, but about one magnetic run in fifty ended in another state."}, "notes": ["A learned potential took the relaxation's first steps, and DFT finished it. No distortion of lower symmetry was looked for, except any that an order of spins or orbitals brings, so the crystal may be unstable against one.", "The values with spin–orbit coupling rest on a further run, with no atom moved and the spins started along c. All the others leave it out. In our tests on four compounds of Pb, formation energies lay 0.12 eV per atom below measured enthalpies on average without the coupling, and 0.03 below with it.", "The hull is built from a list of measured and predicted phases of these elements, in the same method. Most of those were relaxed by a learned potential and then loosely by DFT, which in a few left the potential's cell as it was.", "The energies of the metals with a U, and of O₂, F₂ and Cl₂, each have a shift that is fitted to measured formation enthalpies.", "In our tests on fluorides of Cr and Co, the method favoured the metal's higher valence by about 0.2 eV per metal atom, which bears on the energy above the hull.", "A label such as V1 counts that element's sites, in the structure's order.", "The formation energy is relative to bcc Cs, fcc Pb, V's fitted energy and F₂'s fitted energy.", "Our list of phases has no other structure of this formula, so none was compared.", "In our tests on five chlorides and bromides, the gap in r²SCAN with a U was up to 1.5 eV too narrow. We have tested no fluoride, whose gap may be several eV too narrow.", "r²SCAN+U can choose the wrong magnetic order, or give one to a crystal that really has none.", "With a U, an order of the d orbitals can distort a crystal far more than it really does."], "caution": "Some of these results are doubtful; see the notes after them.", "structure": {"cell": {"a": 12.892, "b": 7.53, "c": 7.747, "beta": 126.3}, "sites": [["Cs", "4i", 0.3963, 0, 0.6374], ["Pb", "2a", 0, 0, 0], ["V", "2c", 0, 0, 0.5], ["V", "4e", 0.25, 0.25, 0], ["F", "4i", 0.1037, 0, 0.3799], ["F", "4i", 0.2498, 0, 0.0884], ["F", "8j", 0.1143, 0.2004, 0.7024], ["F", "8j", 0.1207, 0.2883, 0.0454]], "relaxed_in": "r²SCAN+U (U = 1 eV on V)", "before_relaxation": {"source": "a calculated one from the Alexandria database", "space_group": "R-3m", "cell": {"a": 7.722, "c": 18.921}, "sites": [["Cs", "6c", 0, 0, 0.3839], ["Pb", "3a", 0, 0, 0], ["V", "9d", 0.5, 0, 0.5], ["F", "18h", 0.1283, 0.8717, 0.1653], ["F", "18h", 0.1652, 0.8348, 0.939]]}}, "values": {"formation_energy_eV_per_atom": -3.093, "energy_above_hull_meV_per_atom": 5, "band_gap_eV": 0.29, "gap_is_direct": true, "least_direct_gap_eV": 0.29, "density_g_per_cm3": 4.68, "volume_Å3_per_atom": 16.84, "magnetic_order": "ferromagnetic", "kind_of_order_is_decided_in_this_method": false, "net_moment_μB_per_formula_unit": 7.0, "formation_energy_with_spin_orbit_eV_per_atom": -3.071, "band_gap_with_spin_orbit_eV": 0.28, "dimensions_of_bonding": 3, "is_polar": false, "nearest_neighbours_Å": {"V–F": 1.92, "Pb–F": 2.41, "Cs–F": 3.04}, "neighbours": {"Cs": "13 F at 3.04 to 3.77 Å [2 more F at 4.23 Å]", "Pb": "8 F (2 at 2.41, 4 at 2.57 and 2 at 2.87 Å)", "V1": "6 F (2 at 2.03 and 4 at 2.04 Å) [VF₆ octahedron, angles 85 to 95°]", "V2": "6 F (2 at 1.92, 2 at 1.93 and 2 at 2.00 Å) [VF₆ octahedron, angles 84 to 96°]", "F1": "1 V at 2.03 Å, 1 Pb at 2.41 Å (V–F–Pb 121°) and 3 Cs (1 at 3.05 and 2 at 3.77 Å)", "F2": "2 V at 2.00 Å (140° apart), 1 Pb at 2.87 Å and 1 Cs at 3.48 Å", "F3": "2 V at 1.93 and 2.04 Å (142° apart) and 2 Cs at 3.40 and 3.41 Å", "F4": "1 V at 1.92 Å, 1 Pb at 2.57 Å (V–F–Pb 112°) and 2 Cs at 3.04 and 3.17 Å"}, "shortest_distances_of_other_pairs_Å": {"Pb–V": 3.73, "V–V": 3.76}, "lowest_mixture_of_other_formulas": [{"formula": "CsV2F6", "space_group": "Fd-3m", "share_of_atoms": 0.5, "formation_energy_eV_per_atom": -3.189, "structure_is_from": "our own calculations"}, {"formula": "CsVF4", "space_group": "Pmmn", "share_of_atoms": 0.333, "formation_energy_eV_per_atom": -3.224, "structure_is_from": "the Materials Project"}, {"formula": "PbF2", "space_group": "Fm-3m", "share_of_atoms": 0.167, "formation_energy_eV_per_atom": -2.571, "structure_is_from": "the Materials Project"}], "energy_above_that_mixture_meV_per_atom": 5}, "notes_on_the_results": {"notes": ["The crystal's relaxation moved far from the starting structure.", "The crystal's relaxation began in space group R-3m with 18 atoms in the primitive cell, and didn't keep that symmetry.", "Through its 8 F, Pb shares edges with 4 V, and corners with 2 V. Through its 6 F, V1 shares corners with 2 Pb and 4 V (V–F–V 142°). Through its 6 F, V2 shares edges with 2 Pb, and corners with 4 V (V–F–V 140 to 142°). That count leaves out Cs.", "The relaxed crystal is itself among the listed phases, one built by analogy with a form of Cs₂LiV₃F₁₂.", "The magnetic order is undecided, since the lowest states are too close to rank with confidence.", "Occupations of the d shells' natural orbitals, out of 1 for each spin, with U = 1 eV on V: V2, majority 0.99 × 2, 0.24, 0.22, 0.16 and minority 0.18, 0.15, 0.09, 0.06 × 2; V1, majority 0.99, 0.92, 0.86, 0.14, 0.12 and minority 0.12, 0.11, 0.04 × 3.", "The electrons with a U may settle in several states, and this is the lowest that a search found in this cell. The orbitals with a U have less symmetry than the starting structure, and the atoms were free to follow.", "The band gap is direct, at the zone-boundary point k = (1, 0, 0). Both edges of the gap belong to the majority spin. Here k is in the reciprocal axes of the conventional cell.", "Spin–orbit coupling changes the gap by at most a third, and on average narrows the direct gaps by under a third of the least one, so the bands are taken not to be inverted by it."]}, "run_times": {"relaxation_and_ground_state": ["The learned potential PET-OMat, first guess at the structure, which DFT may not use (18 atoms): 14 s on 4 vCPUs (Intel Xeon).", "r²SCAN+U single point, 10 runs (18 atoms): from 12 s (16 k-points, spin-polarised, light settings) to 36 s (3×3×3 k-mesh, spin-polarised) on 4 vCPUs (Intel Xeon), summing to 3.6 min.", "r²SCAN+U single point, 32 runs (spin-polarised): from 9 s (18 atoms, 128 k-points, light settings) to 2.7 min (72 atoms, 64 k-points, light settings) on 16 vCPUs, summing to 15 min.", "r²SCAN+U search for the lowest filling of the orbitals, 3 runs (18 atoms, 2×2×2 k-mesh, spin-polarised, light settings): 25 s to 1.9 min each on 4 vCPUs (Intel Xeon), summing to 3.4 min.", "r²SCAN+U relaxation, 7 runs (spin-polarised): from 13 s (18 atoms, 5×5×5 k-mesh, 6 steps) to 2.9 min (36 atoms, 32 k-points, 9 steps) on 16 vCPUs, summing to 10 min.", "r²SCAN+U single point with band energies, 4 runs (18 atoms, spin-polarised): from 13 s (48 k-points, bands at 14 k-points) to 33 s (128 k-points, bands at 135 k-points) on 16 vCPUs (Intel Xeon), summing to 94 s.", "r²SCAN+U+SOC single point with band energies, 2 runs (18 atoms, 48 k-points): 29 s (with a search for the band edges over many further k-points) and 39 s (bands at 14 k-points) on 16 vCPUs (Intel Xeon).", "Together these used 8.0 vCPU-hours."]}}